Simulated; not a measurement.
{"formula": "Sc2CoAl8", "space_group": "P4/mmm", "property": "surface energy and work function", "of": {"face": "(0 0 1)", "terminations": ["2 Al, with Co at 1.29 Å beneath it as cut", "ScAl, with 2 Al at 2.06 Å and ScAl at 4.11 Å beneath it as cut"]}, "method": {"name": "r²SCAN on a slab", "program": "dft", "known_error": "In our r²SCAN tests, work functions were 0.2 eV too low on average and up to 0.7 (37 faces of 16 crystals), and five elements' mean surface energies within 21% of measurement; compounds' are untested."}, "notes": ["The surface stress is rough: in our test on one face of a metal, it went from 0.8 to 1.9 N/m with the mesh and the thickness.", "The cut breaks 23.9 Al–Al (2.87 Å) and 23.9 Sc–Al (2.88 Å) bonds per nm², for the two new faces together.", "The slab's two sides differ, so its energy and stress are their means, and any pair of numbers is in the order of the terminations.", "The slab is bare and stoichiometric. A learned potential (PET-OMat) chose its cut and starting positions, from which r²SCAN relaxed it, with its middle held. A reconstruction may have been missed, and no other thickness was tried."], "values": {"mean_surface_energy_J_per_m2": 1.53, "work_function_eV": [4.05, 3.82], "mean_tensile_surface_stress_averaged_over_directions_N_per_m": 2.0, "outer_atoms_move_out_from_slab_middle_A": [{"Al": -0.01}, {"Sc": 0.04, "Al": -0.07}]}, "structure": {"cell": {"a": 4.094, "c": 10.736}, "sites": [["Sc", "2g", 0, 0, 0.3089], ["Co", "1a", 0, 0, 0], ["Al", "2e", 0, 0.5, 0.5], ["Al", "2h", 0.5, 0.5, 0.3081], ["Al", "4i", 0, 0.5, 0.1205]], "relaxed_in": "r²SCAN", "starting_structure": "a calculated one from the Alexandria database", "slab": {"atoms": 11, "thickness_A": 10.7, "surface_cell": {"a": 4.09, "b": 4.09, "gamma": 90.0}}}, "ground_state": {"method": "r²SCAN", "program": "dft", "energy_above_hull_meV_per_atom": 0, "magnetic_order": "none"}, "notes_on_the_results": {"notes": ["Another cut of this face gives 1.43 J/m², as the mean of its two sides."]}, "run_times": {"this_property": ["The learned potential PET-OMat, first guess at the structure, which DFT may not use (11 atoms): 9 s on 4 vCPUs (Intel Xeon).", "The learned potential PET-OMat, screening and relaxations of candidate slabs, 3 runs (at most 112 atoms): from 21 s (1 face) to 2.5 min (13 faces) on 16 vCPUs, summing to 3.2 min.", "r²SCAN relaxation in a fixed cell (55 atoms, 21 k-points, cell with vacuum, 5 steps): 62 s on 16 vCPUs (AMD EPYC).", "r²SCAN relaxation in a fixed cell, 2 runs (11 atoms, 81 k-points, cell with vacuum, 4 steps): 14 to 32 s each on 4 vCPUs (Intel Xeon).", "r²SCAN single point, 6 runs: from 12 s (11 atoms, 196 k-points, cell with vacuum) to 2.1 min (55 atoms, 40 k-points, cell with vacuum) on 4 vCPUs, summing to 5.2 min.", "r²SCAN relaxation in a fixed cell (33 atoms, 36 k-points, cell with vacuum, 4 steps): 28 s on 16 vCPUs (AMD EPYC).", "r²SCAN single point (33 atoms, 84 k-points, cell with vacuum): 36 s on 16 vCPUs (AMD EPYC).", "Together these used 1.8 vCPU-hours.", "These runs were for 4 cuts of its faces together."]}}